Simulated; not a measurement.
{"formula": "Li4FeAlO6", "space_group": "C2", "property": "band gap", "method": {"name": "HSE06, without phonons or spin–orbit coupling", "program": "dft", "known_error": "In our tests on 44 magnetic insulators of 3d metals, HSE06 missed the measured gap, mostly an edge of absorption, by 0.7 eV on average, and was usually too wide."}, "notes": ["Whether the gap is direct is judged in the zone of the magnetic cell, which is twice as large as the crystal's primitive cell and folds its bands.", "Excitations within a partly filled d shell can absorb light far below this gap.", "The remaining notes are on the crystal's structure and ground state.", "r²SCAN+U can choose the wrong magnetic order, or give one to a crystal that really has none."], "caution": "The crystal's structure or ground state is in some doubt; see the notes after the results.", "structure": {"cell": {"a": 4.883, "b": 8.449, "c": 4.984, "beta": 109.3}, "sites": [["Li", "2a", 0, 0, 0], ["Li", "2a", 0, 0.3216, 0], ["Li", "2a", 0, 0.6757, 0], ["Li", "2b", 0, 0.1634, 0.5], ["Fe", "2b", 0, 0.831, 0.5], ["Al", "2b", 0, 0.4969, 0.5], ["O", "4c", 0.2146, 0.6653, 0.7254], ["O", "4c", 0.242, 0.8424, 0.2791], ["O", "4c", 0.2491, 0.4816, 0.2774]], "relaxed_in": "r²SCAN+U (U = 2.5 eV on Fe)", "starting_structure": "a calculated one from the Open Quantum Materials Database"}, "values": {"band_gap_eV": 2.84, "gap_type": "indirect, but nearly direct", "least_direct_gap_eV": 2.86, "sizes_of_the_largest_moments_within_atomic_spheres_μB": {"Fe": 2.75}}, "ground_state": {"method": "r²SCAN+U", "program": "dft", "energy_above_hull_meV_per_atom": 0, "band_gap_eV": 1.79, "magnetic_order": "antiferromagnetic", "kind_of_order_is_decided_in_this_method": false}, "notes_on_the_results": {"notes": ["The remaining notes are on the crystal's structure and ground state.", "The magnetic order is undecided, since the lowest states are too close to rank with confidence.", "The gap depends on the order: in r²SCAN+U and on the same k-points, another state, with a net moment of 3.0 μB per formula unit, has a gap that is 0.28 eV narrower."]}, "run_times": {"this_property": ["HSE06 single point with band energies (24 atoms, 45 k-points, bands at 9 k-points, spin-polarised): 96 s on 16 vCPUs (Intel Xeon)."]}}